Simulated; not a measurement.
{"formula": "BaZn(CO3)F2", "space_group": "P6_3/m", "property": "point defect", "of": {"defect": "F vacancy"}, "method": {"name": "HSE06 supercell at one k-point, with the atoms held where r²SCAN left them after a search in PBEsol, and corrected for its size", "program": "VASP 6.6.1, with our DFT code for the band gap and the permittivities, and pydefect 0.10.1 for the correction", "known_error": "Seven anion vacancies' levels were 0.5 eV from measured ones on average."}, "notes": ["Charges from +1 to −1 were calculated, in a supercell of 64 atoms whose images lie 9.7 Å apart. There, at one mean-value k-point, away from Γ, VASP relaxed six defect structures with PBEsol, and then, with r²SCAN, the best at each charge that the defect held. A relaxation stops, often at its first step in the second functional, once it is predicted to gain under 4 meV more in the first or 8 meV in the second, and that gain is counted. One that runs out of steps may have up to 50 meV left. The size correction (after Kumagai and Oba) uses a static permittivity of 7.8 to 11.6 by axis.", "Only the nearest neighbours are listed, so longer bonds may be left out.", "The remaining notes are on the crystal's structure and ground state.", "The gap in r²SCAN is typically 20 to 30% too narrow, by our tests."], "caution": "Some of these results are doubtful; see the notes after them.", "values": {"host_band_gap_eV": 7.14, "stable_charges": [1, -1], "further_charges_may_be_stable": true, "transition_levels": [{"charges": "+1/-1", "above_valence_band_eV": 5.18, "below_conduction_band_eV": 1.97}]}, "structure": {"cell": {"a": 4.853, "c": 9.812}, "sites": [["Ba", "2b", 0, 0, 0], ["Zn", "2c", "1/3", "2/3", 0.25], ["C", "2d", "2/3", "1/3", 0.25], ["O", "6h", 0.3777, 0.1036, 0.25], ["F", "4f", "1/3", "2/3", 0.0456]], "relaxed_in": "r²SCAN", "starting_structure": "a measured one from the Crystallography Open Database"}, "ground_state": {"method": "r²SCAN", "program": "our DFT code", "energy_above_hull_meV_per_atom": 0, "magnetic_order": "none"}, "notes_on_the_results": {"notes": ["VASP then ran HSE06 on three of the defect's structures and on the perfect cell, with the atoms held. Those are the states that were stable in r²SCAN or might become so, and the hybrid hasn't tested any other charge. The valence-band top is the perfect cell's highest level, moved by r²SCAN's step from its k-point to the true top, and the gap of 7.1 eV is HSE06's by our DFT code.", "As the Fermi level rises through the gap, the defect's charge goes from +1 to −1. (+1/−1) lies 5.18 eV above the valence-band top and 1.97 eV below the conduction-band bottom. It takes more than one electron at once, but there the charge 0 lies 0.07 eV higher, so near that a negative U isn't shown.", "Counting from the valence-band top, the study from r²SCAN's energies, in the same gap, has (+1/−1) at 5.10 eV.", "At a charge of +1, its nearest Zn (at first 2.01 Å away) moves about 0.2 Å outwards. At a charge of −1, one Zn atom nearby moves 1.0 Å towards the site, and then has 3 O at 2.30 Å.", "The study in r²SCAN has these doubts, which the hybrid hasn't tested. With the Fermi level at the conduction-band bottom, O on F's site and a distant vacancy of O together cost 1.4 eV less, so there this vacancy may turn into such a pair.", "HSE06 often makes so wide a gap too narrow, by a few tenths of an eV or, in the widest, by over 2 eV, so levels may lie further from one edge or both than is given, and one just inside the true gap may be missed."]}, "run_times": {"this_property": ["Our DFT code, r²SCAN single point (16 atoms, 75 k-points): 8 s on 4 vCPUs (AMD EPYC).", "Our DFT code, HSE06 single point with band energies (16 atoms, 32 k-points, bands at 1 k-point): 26 s on 16 vCPUs (AMD EPYC).", "Our DFT code, r²SCAN single point with band energies (16 atoms, 108 k-points, bands at 4 k-points): 12 s on 4 vCPUs (AMD EPYC).", "Our DFT code, r²SCAN DFPT Γ-point phonons, permittivity and Born charges with their ground state (16 atoms, 75 k-points, further k-points of its own for the field's response): 21 s on 16 vCPUs (AMD EPYC).", "pydefect, finite-size charge corrections, 7 runs: 2 to 4 s each on 4 vCPUs, summing to 21 s.", "Its runs, timed or not, include those on the perfect crystal, and the semilocal search for the defect's structures."]}}